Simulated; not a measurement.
{"formula": "CsLaGe2Br8", "space_group": "P-1", "property": "band gap", "method": {"name": "HSE06, without phonons or spin–orbit coupling, but for the values that name the coupling", "program": "dft", "known_error": "In our tests on 31 oxides and halides of Zn, Cd, Ga, In, Ge, Sn or Sb, HSE06's gap was nearly always narrower than the measured one, by 0.55 eV on average."}, "notes": ["HSE06's band edges were sought on its k-mesh, at points where the ground state's bands lie at or near their edges, and where its own levels pointed to a narrower gap. So a place that symmetry doesn't fix is usually taken from those bands, and is only rough.", "Coordinates of k are in the reciprocal axes of the conventional cell."], "caution": "The crystal's structure or ground state is in some doubt; see the notes after the results.", "values": {"band_gap_eV": 3.7, "gap_type": "indirect", "valence_top_at": "Γ", "conduction_bottom_at": "near k = (0.33, −0.3, 0.15)", "least_direct_gap_eV": 3.89, "least_direct_gap_at": "near k = (0.19, −0.18, 0.04)", "band_gap_with_spin_orbit_eV": 3.66}, "structure": {"cell": {"a": 6.52, "b": 6.993, "c": 9.971, "alpha": 100.61, "beta": 84.87, "gamma": 92.57}, "sites": [["Cs", "1a", 0, 0, 0], ["La", "1b", 0, 0, 0.5], ["Ge", "2i", 0.4718, 0.4973, 0.261], ["Br", "2i", 0.2735, 0.1337, 0.2883], ["Br", "2i", 0.2578, 0.6461, 0.4804], ["Br", "2i", 0.2355, 0.5648, 0.0997], ["Br", "2i", 0.2664, 0.1693, 0.7153]], "relaxed_in": "r²SCAN+rVV10", "starting_structure": "a calculated one from the Alexandria database"}, "ground_state": {"method": "r²SCAN+rVV10", "program": "dft", "energy_above_hull_meV_per_atom": 104, "band_gap_eV": 3.12, "magnetic_order": "none"}, "notes_on_the_results": {"notes": ["The gap with spin–orbit coupling is HSE06's, less the 0.04 eV that the coupling takes from the gap in r²SCAN on this structure.", "The remaining notes are on the crystal's structure and ground state.", "The crystal's relaxation moved far from the starting structure."]}, "run_times": {"this_property": ["HSE06 single point with band energies (12 atoms, 18 k-points, bands at 10 k-points): 36 s on 16 vCPUs (Intel Xeon).", "r²SCAN single point (12 atoms, 24 k-points): 18 s on 4 vCPUs (Intel Xeon).", "r²SCAN single point (12 atoms, 96 k-points): 16 s on 16 vCPUs (Intel Xeon).", "r²SCAN single point with band energies, 3 runs (12 atoms, 24 k-points): from 5 s (bands at 30 k-points) to 17 s (bands at 108 k-points) on 16 vCPUs, summing to 30 s.", "r²SCAN+SOC single point with band energies (12 atoms, 24 k-points, with a search for the band edges over many further k-points): 26 s on 16 vCPUs (Intel Xeon).", "Together these used 30 vCPU-minutes.", "Of these, the runs added for a study of the band edges with spin–orbit coupling (methods run: r²SCAN, r²SCAN+SOC) used 20 vCPU-minutes.", "A calculation may also rest on runs that weren't added for it."]}}